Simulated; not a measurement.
{"formula": "HfZr5N4", "space_group": "C2/m", "property": "electric field gradients and quadrupole couplings", "method": {"name": "r²SCAN", "program": "dft", "known_error": "In our tests on 74 crystals, 83 quadrupole couplings of various elements lay typically 10% from the measured ones, and within 25% four times in five, though small ones can be far off."}, "notes": ["The gradients are for atoms at rest. Vzz is the tensor's principal value of largest size. A coupling is the size of eQVzz/h, for the isotope's tabulated quadrupole moment Q (Stone, IAEA, INDC(NDS)-0833, 2021). A site's number counts its element's sites in the structure's order.", "Spin–orbit coupling is left out, which can move the gradients at and beside Hf. In our tests it moved some heavy elements' by next to nothing, and Bi's in Bi₂Se₃ by over half."], "caution": "Some of these results are doubtful; see the notes after them.", "values": {"sites": {"Hf": {"Vzz_1e21_V_per_m2": -9.39, "asymmetry": 0.17, "isotope": "177Hf", "quadrupole_coupling_size_MHz": 765, "highest_NQR_line_MHz": 163}, "Zr1": {"Vzz_1e21_V_per_m2": 2.94, "asymmetry": 0.09, "isotope": "91Zr", "quadrupole_coupling_size_MHz": 12.5, "highest_NQR_line_MHz": 3.74}, "Zr2": {"Vzz_1e21_V_per_m2": 4.28, "asymmetry": 0.26, "isotope": "91Zr", "quadrupole_coupling_size_MHz": 18.2, "highest_NQR_line_MHz": 5.4}, "Zr3": {"Vzz_1e21_V_per_m2": 0.86, "asymmetry": 0.43, "isotope": "91Zr", "quadrupole_coupling_size_MHz": 3.64, "highest_NQR_line_MHz": 1.06}, "N1": {"Vzz_1e21_V_per_m2": 0.12, "asymmetry": 0.79, "Vzz_axis": "at 71° to its shortest bond (to Hf)", "isotope": "14N", "quadrupole_coupling_size_MHz": 0.06, "highest_NQR_line_MHz": 0.057}, "N2": {"Vzz_1e21_V_per_m2": -0.68, "asymmetry": 0.44, "Vzz_axis": "towards a neighbouring Zr", "isotope": "14N", "quadrupole_coupling_size_MHz": 0.336, "highest_NQR_line_MHz": 0.289}}}, "structure": {"cell": {"a": 13.977, "b": 3.264, "c": 6.527, "beta": 103.65}, "sites": [["Hf", "2a", 0, 0, 0], ["Zr", "2c", 0, 0, 0.5], ["Zr", "4i", 0.3319, 0, 0.6782], ["Zr", "4i", 0.3339, 0, 0.1549], ["N", "4i", 0.1641, 0, 0.0813], ["N", "4i", 0.4978, 0, 0.7555]], "relaxed_in": "r²SCAN", "starting_structure": "a calculated one from the Alexandria database"}, "ground_state": {"method": "r²SCAN", "program": "dft", "energy_above_hull_meV_per_atom": 52, "magnetic_order": "none"}, "notes_on_the_results": {"notes": ["By Löwdin's projections, N1's p orbital along the axis of Vzz holds 1.39 electrons, and the two across it 1.40 each on average; N2's p orbital along the axis of Vzz holds 1.42 electrons, and the two across it 1.41 each on average. These counts move charge from anions to cations, so they compare only between sites with like neighbours, and to about 0.03 electron. In our tests an imbalance of under 0.2 electron followed the gradient poorly.", "At Hf, Zr1, Zr2 and Zr3, a coarser mesh of k-points may change the gradient by up to a quarter, or by 0.04 × 10²¹ V/m² where it is small."]}, "run_times": {"this_property": ["r²SCAN single point with electric field gradients, 2 runs (10 atoms): 20 s (1,440 k-points) and 37 s (3,000 k-points) on 16 vCPUs (AMD EPYC).", "r²SCAN single point (10 atoms, 600 k-points): 12 s on 16 vCPUs (AMD EPYC).", "Together these used 18 vCPU-minutes."]}}